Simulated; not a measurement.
{"series": "Selective deposition: Co(CO)₃(NO) [tricarbonyl(nitrosyl)cobalt], after BuSH [butanethiol], on two surfaces. The first is each member in turn, and the second is amorphous SiO₂ with 4.1 OH per nm²", "what_changes": "the first surface", "about": "These values are gathered from the members' own records, and the series may have further members that aren't given here. A pair of members is compared in the methods that have both. The methods disagree on it if two put it in opposite orders, each by more than any stated margin, and it's otherwise too close to tell if one is within that margin. Signs are counted likewise. A percentage is null where the mean size is within the margin. Agreement between methods doesn't show that they're right.", "quantities": [{"quantity": "the inhibitor's binding energy on the first clean surface less that on the second, in eV, which is negative where the first binds it more strongly", "methods_and_checks": ["Plane-wave PAW DFT, on periodic slabs. Learned potentials quenched any glass and proposed the poses and paths, and r²SCAN+rVV10 refined the lowest, so it gives the structures, bond lengths and charges. The other functionals' energies are single points on those structures, with hybrids only where the slab has a gap. A lower pose or path may exist, and only a few sorts of first reaction were searched. This method's transition states missed our check against measurements: r²SCAN+rVV10 put 18 of 19, mostly of small molecules on silicon and metals, lower against the gas than experiments do, and was off by 0.38 eV on average (76% of their mean size, or 3.7 decades in a rate at 250 °C), and rev-vdW-DF2 by 0.30 eV (59%). A second check judged r²SCAN+rVV10's mean errors by pass marks that we fixed beforehand. Its measurements are mostly of small molecules, and its desorptions mostly of weakly bound ones, near 200 K. The 55 free-energy barriers to desorption from metals were 22% off, mostly too high, which passes, but is no better than guessing one value for all (rev-vdW-DF2 was 30% off, mostly too low, and misses). Without Au and Ag r²SCAN+rVV10's error is 32%, which would miss. The 31 on bare oxides and graphite were 18% off, which passes (rev-vdW-DF2 was 29% off, and misses). The 20 prefactors of desorption were 1.5 decades off, mostly too high, which only just passes, but is no better than guessing one value for all. The 16 free-energy barriers to a first reaction on metals were 26% off, mostly too low, which misses (rev-vdW-DF2 was 26% off, mostly too low, and misses). The 14 free-energy barriers to a layer's decomposition on metals were 51% off, mostly too high, which misses, and is no better than guessing one value for all (rev-vdW-DF2 was 50% off, and misses). The worst was four times too high, in a perfect layer that left its fragments no free site, and 3 more layers gave no value. The 10 chances that a precursor reacts at a collision were 4.2 decades off, too high in 8, which misses, and is no better than guessing one value for all (rev-vdW-DF2 was 4.0 decades off, too high in 8, and misses). About half of those references are our estimates from the dose that saturates a face, whereas the calculation is for its best site. The 12 chances that H₂ or CH₄ reacts at a collision with a metal were 1.6 decades off, too high in 12, which passes (rev-vdW-DF2 was 1.0 decades off, too high in 10, and passes). The 43 full layers' densities were 27% off, which misses. On metals the outcome was right for 42 of 43 molecules that react on heating, and 18 of 27 that leave whole, which misses. Another 5 of its slowest cases hadn't ended. No rate was checked for a precursor of Mo, Ru or Hf, on a native oxide, or for any precursor on a layer. These are calculated steps on ideal slabs, and no forecast of whether or where a film grows, even where the methods agree. A rule that we built on such steps called 22 of 50 published cases of selective deposition rightly (44%), where always saying “no selectivity” gets 25."], "members": [{"member": "bare Cu(111)", "r²SCAN+rVV10": -0.2, "rev-vdW-DF2": -0.01, "optB88-vdW": 0.15}, {"member": "bare TiN(100)", "r²SCAN+rVV10": -0.12, "rev-vdW-DF2": -0.03, "optB88-vdW": 0.07}], "agreement": {"margin": 0.05, "all methods": {"on_each_member's_sign": {"agree": 0, "disagree": 2}, "on_each_pair's_order": {"agree": 0, "disagree": 1}}, "rev-vdW-DF2 against r²SCAN+rVV10": {"on_each_member's_sign": {"agree": 0, "disagree": 0, "too_close_to_tell": 2}, "on_each_pair's_order": {"agree": 0, "disagree": 0, "too_close_to_tell": 1}, "mean_difference": 0.14, "mean_absolute_difference_as_percent_of_the_mean_size": 87.5, "mean_absolute_difference_in_changes_between_members_as_percent_of_their_mean_size": 125.0}, "optB88-vdW against r²SCAN+rVV10": {"on_each_member's_sign": {"agree": 0, "disagree": 2}, "on_each_pair's_order": {"agree": 0, "disagree": 1}, "mean_difference": 0.27, "mean_absolute_difference_as_percent_of_the_mean_size": 168.8, "mean_absolute_difference_in_changes_between_members_as_percent_of_their_mean_size": 200.0}}}]}